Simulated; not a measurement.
{"formula": "K2MnSe2", "space_group": "Ibam", "property": "Bader charges", "method": {"name": "r²SCAN+rVV10, with Bader's analysis of the density", "program": "our DFT code", "known_error": "In our tests on over 100 crystals, our DFT code's and VASP's mean charges of an element differed by 0.01 e in the median, and by about 0.3 e at most, in perchlorates, where our DFT code's match a calculation with all the electrons."}, "notes": ["A Bader charge is not an oxidation state: in a salt it's usually smaller, and in an alloy it also counts how the atoms share the space.", "Our own script averages the atoms' charges, and gives any maximum of the density on a bond between two like atoms of a non-metal or metalloid to those atoms.", "The remaining notes are on the crystal's structure and ground state.", "Without a U, the gap in r²SCAN+rVV10 of a compound with moments on an open d shell can be several times too narrow.", "r²SCAN+rVV10 can choose the wrong magnetic order, or give one to a crystal that really has none."], "values": {"mean_charges_e": {"K": 0.8, "Mn": 1.01, "Se": -1.3}, "mean_basin_volumes_Å3": {"K": 22.7, "Mn": 14.0, "Se": 43.6}}, "structure": {"cell": {"a": 7.065, "b": 13.13, "c": 6.327}, "sites": [["K", "8j", 0.1634, 0.3543, 0], ["Mn", "4a", 0, 0, 0.25], ["Se", "8j", 0.1981, 0.1061, 0]], "relaxed_in": "r²SCAN+rVV10", "starting_structure": "a measured one from the Crystallography Open Database"}, "ground_state": {"method": "r²SCAN+rVV10", "program": "our DFT code", "energy_above_hull_meV_per_atom": 0, "magnetic_order": "antiferromagnetic"}, "run_times": {"this_property": ["Our DFT code, r²SCAN+rVV10 single point with Bader charges (10 atoms, 128 k-points, spin-polarised): 28 s on 16 vCPUs (AMD EPYC)."]}}